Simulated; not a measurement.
{"formula": "CsTbCdSe3", "space_group": "Cmcm", "property": "relaxed structure and ground state", "method": {"name": "r²SCAN", "program": "VASP 6.6.1", "in_general": "The crystal is relaxed with density functional theory in VASP, a plane-wave PAW code, using r²SCAN, a meta-GGA functional, with spin. DFT starts from a learned potential's guess (PET-MAD or PET-OMat) where that lies near the starting structure, and from the starting structure too where the guess goes far. A few collinear magnetic orders are tried wherever a moment survives, and the relaxation keeps the starting symmetry unless such an order lowers it. All this is at 0 K, for perfectly ordered crystals, without zero-point energy, spin–orbit coupling, a Hubbard U or long-range dispersion forces. VASP gives the energies, forces and stresses, and our own optimiser moves the atoms and the cell, with the stress corrected for the finite cutoff.", "caveats": ["Holding 4f in the core leaves false steps in formation energy. Beyond La's own error against measurement, our sesquioxides in plain r²SCAN are bound too weakly by 0.4 eV for each Pr, 0.2 for Nd and 0.1 for Sm, Gd or Lu, and too strongly by 0.1 for Tb to Er and 0.25 for Tm.", "The steps are smaller in halides and alloys. The energy above competing phases mostly cancels these steps. A frozen 4f shell overstates the lanthanides' contraction. In our r²SCAN tests against measured cells, insulators' volumes were typically 2% too large with Pr or Nd and 1 to 2% too small with Dy to Tm, against 0.5% too large with Y, La or Lu.", "Our PAW files hold the 4f electrons of Tb in the core, as those of a trivalent ion, so its 4f moments and levels are left out unless a method treats that shell by name."]}, "notes": ["Tb is calculated as trivalent, with its 4f electrons held in the core, so their moment and levels are left out.", "Holding 4f in the core leaves false steps in formation energy. Beyond La's own error against measurement, our sesquioxides in plain r²SCAN are bound too weakly by 0.4 eV for each Pr, 0.2 for Nd and 0.1 for Sm, Gd or Lu, and too strongly by 0.1 for Tb to Er and 0.25 for Tm. The steps are smaller in halides and alloys. The energy above competing phases mostly cancels these steps. A frozen 4f shell overstates the lanthanides' contraction. In our r²SCAN tests against measured cells, insulators' volumes were typically 2% too large with Pr or Nd and 1 to 2% too small with Dy to Tm, against 0.5% too large with Y, La or Lu."], "structure": {"cell": {"a": 4.285, "b": 16.119, "c": 11.18}, "sites": [["Cs", "4c", 0, 0.2573, 0.25], ["Tb", "4a", 0, 0, 0], ["Cd", "4c", 0, 0.5415, 0.25], ["Se", "4c", 0, 0.9415, 0.25], ["Se", "8f", 0, 0.3815, 0.546]], "relaxed_in": "r²SCAN", "starting_structure": "a measured one from the Crystallography Open Database", "before_relaxation": {"space_group": "Cmcm", "cell": {"a": 4.261, "b": 15.832, "c": 11.11}, "sites": [["Cs", "4c", 0, 0.2574, 0.25], ["Tb", "4a", 0, 0, 0], ["Cd", "4c", 0, 0.5416, 0.25], ["Se", "4c", 0, 0.9402, 0.25], ["Se", "8f", 0, 0.3793, 0.546]]}}, "values": {"volume_Å3_per_atom": 32.17, "density_g_per_cm3": 5.52, "band_gap_eV": 2.66, "least_direct_gap_eV": 2.66, "magnetic_order_without_4f_moments": "none"}, "measured": ["Measured at 153 K: a = 4.261 Å, b = 15.832 Å and c = 11.110 Å (Mitchell et al., Inorganic Chemistry, 2003; COD 4313793). The relaxed volume is 3.0% larger. In the measured cell, the relaxed fractional coordinates put every atom within 0.04 Å of its measured place."], "notes_on_the_results": {"notes": ["Relaxed CsTbCdSe₃: space group Cmcm, 12 atoms in the primitive cell, 32.17 Å³ per atom, 5.52 g/cm³", "Neighbours: Cs has 8 Se (2 at 3.66, 4 at 3.85 and 2 at 3.87 Å). Tb has 6 Se (4 at 2.92 and 2 at 2.95 Å) [TbSe₆ octahedron, angles 85 to 95°]. Cd has 4 Se (2 at 2.60 and 2 at 2.68 Å) [CdSe₄ tetrahedron, angles 106 to 123°]. Se1 has 2 Cd at 2.68 Å (106° apart), 2 Tb at 2.95 Å and 2 Cs at 3.66 Å. Se2 has 1 Cd at 2.60 Å, 2 Tb at 2.92 Å and 3 Cs (2 at 3.85 and 1 at 3.87 Å). The shortest Tb–Cd distance is 3.58 Å.", "Formation energy: −1.616 eV per atom, from bcc Cs (space group Im-3m), hcp Tb (space group P6_3/mmc; taken without spin, though weak 5d moments would lower it by about 20 meV per atom), hcp Cd (space group P6_3/mmc) and trigonal Se (space group P3_121).", "Magnetism: no moments survive from a start with parallel spins. Tb's 4f moment is left out, since its 4f electrons are held in the core.", "Band gap (r²SCAN): 2.66 eV, direct, at Γ."]}, "run_times": {"this_calculation": ["VASP, r²SCAN single point, 2 runs (12 atoms): 4.3 min (81 k-points) and 4.4 min (20 k-points, spin-polarised, light settings) on 4 vCPUs (AMD EPYC).", "The learned potential PET-OMat, finite-difference Hessian to precondition DFT's relaxation (12 atoms): 11 s on 4 vCPUs (AMD EPYC).", "VASP, r²SCAN relaxation (12 atoms, 20 k-points, 3 steps): 1.8 min on 16 vCPUs (AMD EPYC).", "VASP, r²SCAN single point with band energies (12 atoms, 24 k-points, bands at 53 k-points): 8.3 min on 4 vCPUs (AMD EPYC).", "Together these used 98 vCPU-minutes."]}}